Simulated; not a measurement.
{"formula": "BaAg2Sb2", "space_group": "I4/mmm", "property": "relaxed structure and formation energy", "method": {"name": "r²SCAN+rVV10", "program": "dft"}, "notes": ["A learned potential took the relaxation's first steps, and DFT finished it. No distortion of lower symmetry was looked for, except any that an order of spins or orbitals brings, so the crystal may be unstable against one.", "The values with spin–orbit coupling rest on a further run, with no atom moved. All the others leave it out.", "The hull is built from a list of measured and predicted phases of these elements, in the same method. Most of those were relaxed by a learned potential and then loosely by DFT, which in a few left the potential's cell as it was.", "In our tests the cohesive energies of 22 transition metals missed by 0.4 eV per atom on average, and a compound carries its elements' errors in proportion.", "The states at the Fermi level are averaged over about 0.1 eV.", "The formation energy is relative to bcc Ba, fcc Ag and rhombohedral Sb."], "values": {"formation_energy_eV_per_atom": -0.552, "energy_above_hull_meV_per_atom": 31, "cohesive_energy_eV_per_atom": 3.38, "band_gap_eV": 0.0, "states_at_fermi_level_per_eV_per_atom": 0.36, "unenhanced_sommerfeld_coefficient_mJ_per_K2_per_mol_of_atoms": 0.85, "density_g_per_cm3": 7.28, "volume_Å3_per_atom": 27.23, "magnetic_order": "none", "formation_energy_with_spin_orbit_eV_per_atom": -0.552, "band_gap_with_spin_orbit_eV": 0.0, "states_at_fermi_level_with_spin_orbit_per_eV_per_atom": 0.36, "dimensions_of_bonding": 3, "is_polar": false, "nearest_neighbours_Å": {"Ag–Sb": 2.83, "Ba–Sb": 3.69}, "neighbours": {"Ba": "8 Sb at 3.69 Å and 8 Ag at 3.81 Å", "Ag": "4 Sb at 2.83 Å, 4 Ag at 3.39 Å and 4 Ba at 3.81 Å", "Sb": "4 Ag at 2.83 Å, 1 Sb at 2.92 Å and 4 Ba at 3.69 Å"}, "lowest_mixture_of_other_formulas": [{"formula": "BaSb3", "space_group": "C2/m", "share_of_atoms": 0.4, "formation_energy_eV_per_atom": -0.695, "structure_is_from": "the Materials Project"}, {"formula": "BaAgSb", "space_group": "P6_3/mmc", "share_of_atoms": 0.3, "formation_energy_eV_per_atom": -0.925, "structure_is_from": "the Materials Project"}, {"formula": "Ag", "share_of_atoms": 0.3}], "energy_above_that_mixture_meV_per_atom": 3}, "structure": {"cell": {"a": 4.792, "c": 11.862}, "sites": [["Ba", "2a", 0, 0, 0], ["Ag", "4d", 0, 0.5, 0.25], ["Sb", "4e", 0, 0, 0.3771]], "relaxed_in": "r²SCAN+rVV10", "before_relaxation": {"source": "a calculated one from the Open Quantum Materials Database", "space_group": "I4/mmm", "cell": {"a": 4.814, "c": 12.106}, "sites": [["Ba", "2a", 0, 0, 0], ["Ag", "4d", 0, 0.5, 0.25], ["Sb", "4e", 0, 0, 0.3771]]}}, "notes_on_the_results": {"notes": ["The crystal lies 31 meV per atom above another structure of this formula, one from our own calculations in space group C2/m. That structure has a formation energy of −0.583 eV per atom and 26.9 Å³ per atom, and is listed with 5 atoms in its primitive cell. On its own mesh of k-points, that structure's gap is zero in r²SCAN+rVV10.", "The relaxed crystal is itself among the listed phases, one built by analogy with a form of BaAg₂As₂.", "No lower state came from starting with parallel spins."], "on_the_method": {"known_error": "On compounds with a large volume per atom in our tests, it missed measured formation enthalpies by 0.06 eV per atom and volumes by 1.7% on average. Its competing phases and elements may have used any of our builds. Put on one zero, their energies agreed within 0.13 meV per atom in nine of ten, but about one magnetic run in fifty ended in another state."}}, "run_times": {"relaxation_and_ground_state": ["The learned potential PET-MAD, first guess at the structure, which DFT may not use (5 atoms): 14 s on 4 vCPUs (Intel Xeon).", "r²SCAN+rVV10 single point, 5 runs (5 atoms): from 10 s (75 k-points, spin-polarised) to 20 s (864 k-points) on 4 vCPUs (Intel Xeon), summing to 65 s.", "r²SCAN+rVV10 relaxation (5 atoms, 256 k-points, 5 steps): 19 s on 4 vCPUs (Intel Xeon).", "r²SCAN+rVV10 single point with band energies (5 atoms, 400 k-points, bands at 153 k-points): 43 s on 4 vCPUs (Intel Xeon).", "r²SCAN+rVV10 single point with density of states (5 atoms, 147 k-points, 1,176-point k-mesh for the density of states): 21 s on 4 vCPUs (Intel Xeon).", "r²SCAN+rVV10+SOC single point with density of states (5 atoms, 147 k-points, 1,176-point k-mesh for the density of states): 7 s on 16 vCPUs (AMD EPYC).", "Together these used 13 vCPU-minutes."]}}